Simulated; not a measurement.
{"formula": "LaYS3", "space_group": "Pnma", "property": "electronic permittivity and Born charges", "method": {"name": "HSE06 perturbation theory, with the ions held, on the structure from r²SCAN", "program": "dft", "known_error": "In our tests of HSE06 on 19 crystals without moments, the electronic permittivity was typically 2% from the measured one, and at worst 35% too low."}, "notes": ["The indices and the reflectance, at normal incidence, hold well below the gap and above the vibrations, and the polarisability is by Clausius and Mossotti's relation. A single permittivity is a mean over directions, and the single index and the reflectance follow from the mean electronic permittivity. The principal indices are listed lowest first, and the birefringence is their spread.", "Tensors have x along a and y in the plane of a and b, and a Born tensor is that of the atom at its site's listed position, with a row for each direction of the field. An element's sites are numbered in the structure's order.", "The structure's stability wasn't tested in HSE06.", "The remaining notes are on the crystal's structure and ground state.", "The gap in r²SCAN is typically 20 to 30% too narrow, by our tests."], "caution": "Some of these results are doubtful; see the notes after them.", "values": {"electronic_permittivity": 6.51, "refractive_index": 2.55, "principal_refractive_indices": [2.535, 2.556, 2.564], "birefringence": 0.029, "reflectance_below_the_gap": 0.191, "electronic_polarisability_Å3_per_formula_unit": 18.2, "electronic_permittivity_tensor": [[6.43, 0, 0], [0, 6.53, 0], [0, 0, 6.58]], "born_charges_e": [{"site": "La", "mean": 4.13, "tensor": [[3.78, 0, -0.02], [0, 4.55, 0], [-0.14, 0, 4.08]]}, {"site": "Y", "mean": 3.79, "tensor": [[3.75, 0, 0.09], [0, 3.82, 0], [-0.1, 0, 3.8]]}, {"site": "S1", "mean": -2.61, "tensor": [[-2.8, 0, 0.04], [0, -2.23, 0], [-0.23, 0, -2.8]]}, {"site": "S2", "mean": -2.65, "tensor": [[-2.61, 0, 0.31], [0, -3.06, 0], [0.35, 0, -2.29]]}, {"site": "S3", "mean": -2.66, "tensor": [[-2.12, 0, -0.31], [0, -3.09, 0], [-0.29, 0, -2.78]]}]}, "structure": {"cell": {"a": 7.493, "b": 4.056, "c": 15.453}, "sites": [["La", "4c", 0.1425, 0.25, 0.1999], ["Y", "4c", 0.2716, 0.25, 0.9565], ["S", "4c", 0.0127, 0.25, 0.3961], ["S", "4c", 0.1517, 0.25, 0.7851], ["S", "4c", 0.372, 0.25, 0.5599]], "relaxed_in": "r²SCAN", "starting_structure": "a calculated one from the Alexandria database"}, "ground_state": {"method": "r²SCAN", "program": "dft", "energy_above_hull_meV_per_atom": 8, "magnetic_order": "none"}, "notes_on_the_results": {"notes": ["Those differ slightly, which adds to the error of any difference between the runs, and can by itself fail a check.", "The field's k-mesh was a little too coarse. So HSE06's response is corrected by two thirds of the change that r²SCAN shows from that mesh to a converged one, since HSE06's electronic permittivity changed by about that share in our tests. Uncorrected, the mean electronic permittivity is 6.40.", "Where the gap without exact exchange is narrow or closed, as it is here, HSE06's electronic permittivity can be far off.", "The remaining notes are on the crystal's structure and ground state.", "The crystal lies 8 meV per atom above another structure of this formula, one from the Materials Project in space group P2_1/m."]}, "run_times": {"this_property": ["HSE06 single point (20 atoms, 16 k-points): 33 s on 16 vCPUs (Intel Xeon).", "HSE06 DFPT permittivity and Born charges with their ground state (20 atoms, 16 k-points): 16 min on 32 vCPUs (Intel Xeon).", "r²SCAN DFPT permittivity and Born charges with their ground state (20 atoms, 16 k-points): 2.8 min on 16 vCPUs (Intel Xeon).", "r²SCAN DFPT permittivity and Born charges with their ground state (20 atoms, 60 k-points, further k-points of its own for the field's response): 62 s on 16 vCPUs (AMD EPYC).", "Together these used 9.9 vCPU-hours."]}}